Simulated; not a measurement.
{"formula": "CdZnSe2", "space_group": "P-4m2", "property": "barrier to an atom's migration", "of": {"atom": "Se", "mechanism": "interstitial", "path": "the easiest that leads in all three directions"}, "method": {"name": "r²SCAN+rVV10 in a supercell, on paths from nudged elastic bands in the learned potential PET-OMat", "program": "The DFT code, with UPET 0.3.1 and ASE 3.30 for the paths", "known_error": "For insulators' own interstitials we have compared only four barriers with measurements, and plain r²SCAN was 0.2 to 0.4 eV too low for F in three fluorites, and 0.06 for Ag in AgBr."}, "notes": ["The barrier is the least energy, above the lowest form of one isolated interstitial, at which the hops that were found join into one network in three directions. The energy to make the interstitial, its binding to other defects, and zero-point motion are left out.", "Within one search, any second potential only recalculates the energies, with no atom moved, and its figures aren't given here.", "The search follows a limited number of forms and hops, and can miss a lower path.", "Fixed settings of the search for hops, unless a run says otherwise: BFGS relaxes the defect's forms to 0.015 eV/Å or for 150 steps, whichever comes first. Each hop is first relaxed halfway along, in up to 5 of the roomiest ways past the atoms in between. Only hops that may bear on a barrier, and a few more, get a band, by one of those ways. Another way gets one only if its middle lies below that band's top, so a lower way can be missed. A band starts with 5 to 9 images between its ends, and has springs of 1 eV/Å² and the improved tangent. FIRE moves it to 0.3 eV/Å or for 25 steps, and then, with its top image climbing and looser limits for the others, to 0.04 eV/Å or for 80 steps. A band that passes a resting place is split there. A top image that hasn't settled is then moved on its own, by BFGS. A hop is given up if its ends relax to other places, if over 0.12 eV/Å is left on its top image, or if an atom jumps over 2.2 Å between images. In a larger cell BFGS relaxes each form and saddle to 0.01 eV/Å or for 110 steps, with a saddle kept from moving along its band. Any band still running 120 minutes into the search is stopped, and so is any relaxation at 180 minutes.", "Fixed settings of DFT's correction of a hop: it takes up to 10 quasi-Newton steps, which start from the potential's force constants and move no atom over 0.2 Å. They end once the next is predicted to change the energy by under 0.02 eV, or 0.06 after the last that is allowed, and that change is added. A saddle whose first forces reach 0.15 eV/Å (rms) is also tested by a step off it, if any step is left.", "The remaining notes are on the crystal's structure and ground state.", "The gap in r²SCAN+rVV10 is typically 20 to 30% too narrow, by our tests."], "caution": "Some of these results are doubtful; see the notes after them.", "values": {"barrier_in_all_three_directions_eV": 0.82, "hops_calculated_in_DFT": [{"between": "form A and form B", "length_Å": 1.74, "saddle_above_the_lowest_form_eV": 0.53}, {"between": "form A and form B", "atoms_move_by_Å": [2.37, 1.34, 1.32], "saddle_above_the_lowest_form_eV": 0.82}, {"between": "form B and form B", "atoms_move_by_Å": [2.21, 1.34, 1.34], "saddle_above_the_lowest_form_eV": 0.82}, {"between": "form B and form B", "atoms_move_by_Å": [2.37, 1.34, 1.34], "saddle_above_the_lowest_form_eV": 0.82}], "neighbours_of_the_atom_that_moves_farthest": {"at_the_limiting_saddle": "1 Cd at 2.50 Å, 2 more Cd at 3.13 Å and 2 Zn at 3.38 to 3.43 Å", "nearest_other_atom_there": "Se at 2.59 Å", "nearest_Cd_there_had_they_not_moved": "1.70 Å"}, "by_the_learned_potential_alone": {"barrier_in_all_three_directions_without_size_correction_eV": 0.69, "energies_along_the_limiting_hop_without_size_correction_eV": [0.0, 0.35, 0.43, 0.42, 0.44, 0.56, 0.7, 0.49, 0.39], "limiting_hop_bows_by_Å": 0.5}}, "structure": {"cell": {"a": 4.125, "c": 5.939}, "sites": [["Cd", "1a", 0, 0, 0], ["Zn", "1c", 0.5, 0.5, 0.5], ["Se", "2g", 0, 0.5, 0.2739]], "relaxed_in": "r²SCAN+rVV10", "starting_structure": "a calculated one from the Materials Project"}, "ground_state": {"method": "r²SCAN+rVV10", "program": "dft", "energy_above_hull_meV_per_atom": 14, "magnetic_order": "none"}, "notes_on_the_results": {"notes": ["The supercell has 64 atoms and repeats every 11.9 Å, with the crystal's lattice held. The supercell is neutral, but its interstitial may pass charge to the crystal's bands, and a real one may be charged. PET-MAD was tried first, but didn't reach the saddle of a hop that might decide the barrier.", "The potential's own figures, the hops' lengths and the neighbours at the saddle come from structures that the learned potential PET-OMat relaxed and DFT didn't. The potential was trained on PBE.", "As the potential relaxes it in this supercell, without DFT, the interstitial can rest in several forms. Form A is a pair of Se atoms 2.44 Å apart, in place of one on a site of Se. Form B, which is 0.38 eV higher, is a pair of Se atoms 2.43 Å apart, in place of one on a site of Se. Form C, which is 0.43 eV higher, is at (0.23, 0.23, 0.50), with 1 Zn at 2.30 Å, 1 more Zn at 3.34 Å and 2 Cd at 3.35 to 3.40 Å. Form D, which is 0.73 eV higher, is at (0.00, 0.00, 0.28), with 1 Cd at 2.49 Å and 4 Zn at 3.29 Å.", "For the lowest interstitial, the limiting saddle and 2 of the other saddles, DFT's energy is that of a structure which the potential relaxed and DFT didn't, since DFT's forces on it were already small. The path also needs 1 other kind of hop, with a lower saddle, which this calculation left to the potential.", "The barrier isn't corrected for the strain between the defect and its periodic copies, which is often worth 0.1 eV. The potential's correction, from a cell of 256 atoms (20.3 Å), wasn't applied, since not every form and saddle could be followed into that cell.", "The interstitial and the saddle were both started with a spin, and ended with none.", "On the potential's interstitial and saddle, r²SCAN+rVV10 found forces of 0.04 eV/Å (rms), for which the change from relaxing, under 0.02 eV, was only estimated.", "Of 40 candidate hops, the potential has a finished band for 16. With no correction for the cell's size, it has the limiting hop's top at 0.70 eV. The lowest hops that this calculation left to the potential are one from form A to form A, in which 3 atoms move together, by 1.68, 1.34 and 1.32 Å, with its top at 0.32 eV; one from form B to form C, of 1.24 Å, at 0.44 eV; one from form B to form B, of 1.80 Å along a, at 0.58 eV. Those with no finished band include one from form C to form C, of 2.25 Å along a, whose roughly relaxed middle lies at 0.58 eV.", "The easiest path, which crosses the crystal along a, or along a like direction in a separate row, takes 0.40 eV with a size correction, by a calculation that rests partly on structures which only the potential PET-MAD relaxed.", "The remaining notes are on the crystal's structure and ground state.", "Another structure of this formula, one built by analogy in space group I-42d, lies 10 meV per atom below the crystal."]}, "run_times": {"this_property": ["The learned potential PET-MAD, relaxations and nudged elastic bands for an interstitial's hops, then single points of the smaller cell in PET-OMat (65 atoms, at least 11 paths, minima and saddles relaxed again with 257 atoms): 23 min on 16 vCPUs (AMD EPYC).", "The learned potential PET-OMat, relaxations and nudged elastic bands for an interstitial's hops, then single points of the smaller cell in PET-MAD (65 atoms, at least 16 paths, minima and saddles relaxed again with 257 atoms): 13 min on 16 vCPUs (AMD EPYC).", "The learned potential PET-OMat, finite-difference Hessian to precondition DFT's steps, 5 runs (65 atoms): 35 to 41 s each on 4 vCPUs (AMD EPYC), summing to 3.1 min.", "r²SCAN+rVV10 single point, 6 runs (65 atoms, 1 k-point, spin-polarised): 30 to 58 s each on 16 vCPUs, summing to 3.9 min.", "Together these used 11 vCPU-hours."]}}